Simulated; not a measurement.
{"formula": "Ca2TiO(PO4)2", "space_group": "Cc", "property": "Pockels effect", "method": {"name": "r²SCAN perturbation theory for χ⁽²⁾, the Raman tensors, the Born charges and the vibrations at Γ, in a clamped cell at 0 K and at low optical frequency", "program": "The DFT code, with our own scripts for combining those by Veithen, Gonze and Ghosez's formula", "known_error": "In our tests on ten bulk crystals with gaps over 1.5 eV in r²SCAN, a main entry was typically 16% from the measured one and 0.6 to 1.3 times it, but three or four times off against films of AlN and GaN, and other entries were rougher."}, "notes": ["r is in Voigt's notation, with x along a, y along b and z normal to both. Symmetry gives the entries that aren't listed, and all change sign in the inverted crystal.", "Each largest value is over all polarisations of the light and directions of the field. The field's sense, which isn't given, is the one that makes r positive, and its parts' signs follow that.", "A field E changes the refractive index n by −n³rE/2.", "A direction in square brackets is a lattice vector's.", "The electrons' and the ions' parts are given for the six largest entries only.", "The remaining notes are on the crystal's structure and ground state.", "In a wide-gap oxide of Ti, V, Nb, Ta, Mo or W, the gap in r²SCAN is typically 0 to 15% below the measured edge of absorption, by our tests."], "values": {"largest_r_pm_per_V": 34.9, "largest_n3r_pm_per_V": 248, "largest_n3r_over_the_permittivity_along_the_field_pm_per_V": 6.96, "of_the_largest_r": {"light_polarised": "along [101]", "field": "at θ = 32° from z and φ = 0° from x", "electrons_part_pm_per_V": 3.33, "ions_part_pm_per_V": 31.5, "clamped_permittivity_along_the_field": 37.9, "vibrations_that_give_most": [{"frequency_cm-1": 244, "part_pm_per_V": 5.32, "kinetic_energy": "76% on O and 18% on Ti"}, {"frequency_cm-1": 140, "part_pm_per_V": 4.5, "kinetic_energy": "38% on Ca, 31% on O and 22% on Ti"}]}, "of_the_largest_n3r_over_the_permittivity": {"light_polarised": "at θ = 40° from z and φ = 0° from x", "field": "at θ = 67° from z and φ = 0° from x", "refractive_index": 1.924, "r_pm_per_V": 28.6, "electrons_part_pm_per_V": 2.91, "ions_part_pm_per_V": 25.6, "clamped_permittivity_along_the_field": 29.2, "vibrations_that_give_most": [{"frequency_cm-1": 140, "part_pm_per_V": 5.57, "kinetic_energy": "38% on Ca, 31% on O and 22% on Ti"}, {"frequency_cm-1": 244, "part_pm_per_V": 3.8, "kinetic_energy": "76% on O and 18% on Ti"}]}, "r_pm_per_V": {"r33": -22.6, "r13": -12.3, "r53": -11.1, "r11": -10.6, "r31": -10.6, "r51": -8.27, "r23": -5.71, "r21": -3.38, "r42": -1.52, "r62": -1.11}, "electrons_parts_pm_per_V": {"r33": -2.28, "r13": -0.96, "r53": -0.91, "r11": -1.4, "r31": -0.95, "r51": -0.93}, "ions_parts_pm_per_V": {"r33": -20.3, "r13": -11.3, "r53": -10.2, "r11": -9.24, "r31": -9.61, "r51": -7.34}, "refractive_indices_for_light_polarised": {"along b": 1.84, "at θ = 52° from z and φ = 180° from x": 1.849, "at θ = 38° from z and φ = 0° from x": 1.924}}, "structure": {"cell": {"a": 7.155, "b": 15.482, "c": 6.659, "beta": 120.02}, "sites": [["Ca", "4a", 0, 0.0428, 0], ["Ca", "4a", 0.0045, 0.3781, 0.5068], ["Ti", "4a", 0.2376, 0.2467, 0.2414], ["P", "4a", 0.004, 0.1608, 0.5078], ["P", "4a", 0.0038, 0.4265, 0.0073], ["O", "4a", 0.005, 0.2013, 0.0105], ["O", "4a", 0.1168, 0.1038, 0.7236], ["O", "4a", 0.1174, 0.3658, 0.2241], ["O", "4a", 0.1664, 0.2223, 0.4882], ["O", "4a", 0.1753, 0.482, 0.0012], ["O", "4a", 0.3336, 0.0185, 0.5166], ["O", "4a", 0.3441, 0.2762, 0.0259], ["O", "4a", 0.3896, 0.3963, 0.7925], ["O", "4a", 0.3923, 0.1333, 0.2895]], "relaxed_in": "r²SCAN", "starting_structure": "a guess, made by putting other elements into another crystal's structure, and relaxing or resizing it with learned potentials"}, "ground_state": {"method": "r²SCAN", "program": "dft", "energy_above_hull_meV_per_atom": 10, "magnetic_order": "none"}, "notes_on_the_results": {"notes": ["The electrons' response keeps r²SCAN's own gap, which is about 3.4 eV on its k-mesh, though a mesh can miss the band edges. The cell is clamped, as above its acoustic resonances, so the part that a piezoelectric strain adds is left out.", "The product n³r is largest for about the same light and field as r."]}, "run_times": {"this_property": ["r²SCAN DFPT Raman tensors and χ⁽²⁾ with their ground state (28 atoms, 3×3×3 k-mesh, 80-point k-mesh for the density and further k-points of its own for the field's response): 8.1 min on 16 vCPUs (Intel Xeon).", "r²SCAN DFPT Γ-point phonons, permittivity and Born charges with their ground state (28 atoms, 32 k-points, further k-points of its own for the field's response): 62 s on 16 vCPUs (AMD EPYC).", "Together these used 2.4 vCPU-hours."]}}